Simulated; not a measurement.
{"formula": "Sr6Pd5O15", "space_group": "C2", "property": "spin–orbit splittings at the band edges", "method": {"name": "r²SCAN with spin–orbit coupling", "program": "dft", "known_error": "In our tests on 11 semiconductors with no atom heavier than tellurium, r²SCAN's split-off energies were typically 5% under the measured ones (in Carrier and Wei, arXiv:cond-mat/0403409), while its gaps are usually too narrow, and its spin splittings have had only one test against measurement (Sakano et al., arXiv:1205.3005)."}, "notes": ["The bands, and so the gap, were made self-consistent with spin–orbit coupling, with no atom moved.", "Coordinates of k are in the reciprocal axes of the conventional cell.", "The remaining notes are on the crystal's structure and ground state.", "In our tests on compounds of Rh, Ir, Pd, Pt or Au with oxygen or a halogen, the gap in r²SCAN was typically 30 to 50% narrower than HSE06's, which may itself be too wide."], "caution": "Some of these results are doubtful; see the notes after them.", "structure": {"cell": {"a": 10.645, "b": 9.627, "c": 7.097, "beta": 98.26}, "sites": [["Sr", "2a", 0, 0, 0], ["Sr", "2b", 0, 0.8209, 0.5], ["Sr", "4c", 0.1719, 0.3314, 0.8392], ["Sr", "4c", 0.1874, 0.4801, 0.3458], ["Pd", "2a", 0, 0.5992, 0], ["Pd", "4c", 0.0963, 0.1616, 0.403], ["Pd", "4c", 0.2065, 0.6687, 0.7898], ["O", "2b", 0, 0.3206, 0.5], ["O", "4c", 0.0328, 0.5903, 0.7254], ["O", "4c", 0.0791, 0.0869, 0.6609], ["O", "4c", 0.1119, 0.2435, 0.1483], ["O", "4c", 0.1395, 0.8477, 0.8505], ["O", "4c", 0.1875, 0.9988, 0.3027], ["O", "4c", 0.1918, 0.5991, 0.0462], ["O", "4c", 0.2275, 0.7345, 0.5205]], "relaxed_in": "r²SCAN", "starting_structure": "a guess, made by putting other elements into another crystal's structure, and relaxing or resizing it with learned potentials"}, "values": {"r²SCAN_gap_without_the_coupling_eV": 1.26, "r²SCAN_gap_with_the_coupling_eV": 1.22, "valence_top_at": "near k = (0.17, 0, −0.21)", "conduction_bottom_at": "near k = (0.04, 0, 0.19)", "valence_spin_splitting_meV": 18, "valence_spin_splitting_coefficient_α_eV_Å": 0.07, "conduction_spin_splitting_meV": 12}, "ground_state": {"method": "r²SCAN", "program": "dft", "energy_above_hull_meV_per_atom": 10, "magnetic_order": "none"}, "notes_on_the_results": {"notes": ["r²SCAN's gap with the coupling, 1.22 eV, is well under HSE06's with spin–orbit coupling, 2.51, which can make the spin splittings many times too large.", "Without the coupling, neither edge is a threefold level that lies clear of the other bands, so no split-off energy is given.", "Spins at the valence edge: the band's two branches lie 18 meV apart. The edge lies 0.198 Å⁻¹ from Γ, where time reversal makes them meet, and 8.7 meV higher than the band there. Near Γ they part by 2αk, with a linear coefficient α of 0.07 eV Å roughly along [1 0 −1], under 0.05 along [0 1 0], and next to nothing at right angles to both. The spins mix Rashba's pattern with a radial one. Their component along any one axis makes up at most 87% of their squared length, with each direction of k weighted by its splitting squared. Rashba's pattern makes up 42% of the spins' squared length, with the same weights.", "Spins at the conduction edge: the band's two branches lie 12 meV apart. The edge lies 0.173 Å⁻¹ from Γ, where time reversal makes them meet, and 24 meV lower than the band there. That is more than the splitting, so the edge has been moved by something else, and no linear coefficient describes it. Close to Γ the band's branches part by 2αk, with α of 0.12 eV Å along [1 0 −2] and next to nothing across it, which doesn't count as the edge's."]}, "run_times": {"this_property": ["r²SCAN+SOC single point with band energies (26 atoms, 30 k-points, with a search for the band edges over many further k-points): 1.9 min on 16 vCPUs (AMD EPYC)."]}}